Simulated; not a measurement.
{"property": "migration barrier of a dopant or an impurity", "host": "MoS2", "host_structure": "bulk 2H", "guest": "Be", "defect": "interstitial Be", "charge": 2, "unpaired_electrons": 0, "choice_of_charge": "Only this charge was tried. It needn't be the stable one at a given Fermi level.", "definition": "The highest point of the lowest path that was found on which the guest can travel without end in at least one direction, counted from the defect's lowest form (a form is a relaxed local minimum), at a fixed charge and spin. As for diffusion in equilibrium, the path needn't pass through that form, though a guest that starts there has to get out of it first. The guest may take a host atom's site while that atom stays beside it (within 3.3 Å for the lowest form, unless the path has a lower one, and about 4.7 Å on the way, or 0.3 Å more in the larger cell). It leaves out the energy to form the defect, and any trapping at others.", "method": "Plane-wave PAW DFT in our DFT code, on the host's measured lattice (Physical Review B 65, 092105, 2002), with the supercell fixed and all atoms free, but for one far atom in each layer, whose two coordinates along the layer were fixed to keep the layers in register. Forms were relaxed from many starts and joined by climbing-image elastic bands, in r²SCAN at 420 eV, in 72 sites with one mean-value k-point. The search then went on from its low forms and hops in 192 sites with one mean-value k-point. In all it took 52 relaxations and 19 bands in r²SCAN. r²SCAN's barrier is from single points on the deciding structures, at 520 eV with 2×2×2 k-points. HSE06's adds to each of those the change from r²SCAN to HSE06 in the 72-site cell, where both relaxed the forms and the bands. HSE06 had no search of its own. The barrier has no spin polarisation. Single points at 420 eV, with the searches' k-points, then tested the lowest form and the highest saddle against r²SCAN's triplet and, if that lay under 2.5 eV above, against a start with opposite spins. Warnings about magnetism can come from those. A charged cell has a uniform background, and no correction, which would nearly cancel in a barrier. There is no zero-point, thermal, spin–orbit or added dispersion term.", "known_errors": "Against measured barriers of interstitials, r²SCAN missed 13 in covalent semiconductors, mostly silicon, by 0.11 eV on average (at worst 0.75 too low); 5 of H, Li and He in TiO₂, SnO₂ and In₂O₃ by 0.42 eV on average (at worst 1.15 too low); and 10 loosely measured ones, most in nitrides, by 0.43 eV on average (at worst 1.15 too low). HSE06 did about as well. None was of a halogen or in HfO₂, ZrO₂ or Al₂O₃, and a measured barrier can include trapping or be along a harder direction. The search can miss a lower form or path. A second one, with other random starts and twice the effort, moved 3 of 97 barriers by over 0.1 eV. VASP, on the same structures, came within 0.02 eV of 18 r²SCAN barriers of closed-shell defects in hosts with a gap, on average, and 0.11 at worst.", "migration_barrier_eV": {"r2SCAN": 0.69, "HSE06": 0.71}, "r2SCAN_barrier_is_for_travel": "within the (0 0 1) plane", "directions": {"about": "These are r²SCAN's as relaxed, and those by extent count from form A. Directions and planes are in the conventional cell, and stand for their equivalents, which together may span more dimensions than one path does. All but the lowest had a lighter search, and so are upper bounds.", "r2SCAN_barriers_by_extent_of_travel_eV": {"within the (0 0 1) plane": 0.69}}, "path": {"about": "Structures and energies here are r²SCAN's as relaxed, before the final single points, and energies count from form A. A letter stands for all of a form's copies by symmetry, and a hop may be taken either way. Up to five of the lowest forms are listed, with those on the path. Other atoms than those named may lie well off their sites.", "forms": {"A": {"r2SCAN_energy_eV": 0.0, "is": "Be between the sites. Nearest to the guest are 4 S at 2.05 to 2.10 Å."}, "B": {"r2SCAN_energy_eV": 0.69, "is": "Be between the sites. Nearest to the guest are 4 S at 2.16 to 2.33 Å and 2 S at 2.55 to 2.56 Å."}, "C": {"r2SCAN_energy_eV": 6.19, "is": "Be between the sites. Nearest to the guest are 2 S at 1.79 to 1.80 Å and 3 Mo at 2.05 to 2.06 Å."}}, "hops": [{"hop": 1, "between": ["A", "A"], "largest_moves": "Be by 3.8 Å", "r2SCAN_energies_along_it_eV": [0.0, 0.29, 0.61, 0.69, 0.69, 0.68, 0.61, 0.29, 0.0], "is_the_highest": true}], "a_sequence_of_hops_that_repeats": [1], "at_the_highest_saddle": "Nearest to the guest are 6 S at 2.22 to 2.43 Å."}, "r2SCAN_as_relaxed_by_sites_in_the_supercell_eV": {"72": 0.7, "192": 0.69, "72, for the larger cell's form and saddle": 0.7}, "structures": {"about": "The cells are the host's measured ones. The atoms are those within 4.5 Å of the guest, in Å from it, as r²SCAN relaxed them. The saddle needn't lie beside the lowest form.", "space_group": "P6_3/mmc (194)", "conventional_cell_ang": [[3.169, 0.0, 0.0], [-1.585, 2.744, 0.0], [0.0, 0.0, 12.324]], "supercell_ang": [[12.676, 0.0, 0.0], [-6.338, 10.978, 0.0], [0.0, 0.0, 24.648]], "lowest_form": ["Be 0.00 0.00 0.00", "S 0.00 0.00 2.05", "S 1.61 -0.93 -0.98", "S 0.00 1.86 -0.98", "S -1.61 -0.93 -0.98", "Mo 0.00 0.00 -2.58", "S 1.59 2.76 2.04", "S -3.19 0.00 2.04", "S -1.59 2.76 2.04", "S 3.19 0.00 2.04", "S -1.59 -2.76 2.04", "S 1.59 -2.76 2.04", "S 3.19 1.84 -1.00", "S 0.00 -3.68 -1.00", "S -3.19 1.84 -1.00", "Mo 0.00 1.85 3.59", "Mo 1.61 -0.93 3.59", "Mo -1.61 -0.93 3.59", "Mo 3.17 0.02 -2.56", "Mo 1.57 -2.76 -2.56", "Mo 1.60 2.74 -2.56", "Mo -1.57 -2.76 -2.56", "Mo -1.61 2.74 -2.56", "Mo -3.18 0.02 -2.56"], "highest_saddle": ["Be 0.00 0.00 0.00", "S -1.41 -0.85 -1.50", "S -1.40 0.93 1.49", "S 0.14 -1.74 1.49", "S 0.13 1.82 -1.50", "S 1.68 -0.85 -1.50", "S 1.68 0.93 1.49", "Mo -1.46 -0.88 3.08", "Mo -1.46 0.96 -3.08", "Mo 0.14 -1.80 -3.08", "Mo 0.14 1.88 3.08", "Mo 1.73 -0.88 3.07", "Mo 1.72 0.96 -3.08", "S -3.04 -1.79 1.52", "S -3.04 1.87 -1.53", "S 0.13 -3.63 -1.53", "S 0.13 3.70 1.52", "S 3.31 -1.79 1.52", "S 3.30 1.87 -1.53"]}, "warnings_in_any_run_including_those_set_aside": {"cutoff_below_recommended": "The cutoff of 420 eV is below the recommended 500 eV.", "barrier_in_doubt": "The path is highest at an end point, so it has no barrier, to the accuracy of force_tolerance.", "neb_end_point": "The last end point has a residual force of 0.165 eV/Å, so the barrier from this end point is underestimated.", "neb_electronic_states": "The barrier may be based on energies from two different electronic states.", "lost_moment": "An atom or the cell lost its initial magnetic moment."}, "run_times": ["a first look at one charge, with several r²SCAN relaxations side by side, in our DFT code (73 atoms): 159 s on 16 vCPUs (AMD EPYC).", "a stretch of the search, which is many r²SCAN relaxations and elastic bands, in our DFT code, 2 runs (73 to 193 atoms): 1,754 to 3,102 s each on 16 vCPUs (AMD EPYC).", "r²SCAN single point, in our DFT code, 2 runs (73 atoms): 24 to 25 s each on 16 vCPUs (AMD EPYC).", "r²SCAN single point, at the higher cutoff and on the finer mesh, in our DFT code, 3 runs (193 atoms): 248 to 281 s each on 16 vCPUs (AMD EPYC).", "relaxations in r²SCAN and then in HSE06, in our DFT code (73 atoms): 82 s on 16 vCPUs (AMD EPYC).", "elastic bands in r²SCAN and then in HSE06, with their ends' relaxations, in our DFT code, 2 runs (73 atoms): 367 to 459 s each on 16 vCPUs (AMD EPYC).", "HSE06 single point, in our DFT code (73 atoms): 71 s on 16 vCPUs (AMD EPYC).", "r²SCAN single points that test a closed shell against spin-polarised states, in our DFT code (193 atoms): 553 s on 16 vCPUs (AMD EPYC).", "r²SCAN and HSE06 single points that test a closed shell against spin-polarised states, in our DFT code, 2 runs (73 atoms): 354 to 398 s each on 16 vCPUs (AMD EPYC)."]}